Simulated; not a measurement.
{"molecule": "SiHF2", "what": "The cross section and rate for the ionisation of difluorosilyl radical by electrons, with its polarisability, in the gas", "formula": "HF2Si", "about": "Each species is calculated as one molecule in vacuum, in its lowest form found. Molecules are chosen to fill series, and some have never been made.", "series": ["The ions of MHF2, in the gas", "The ions of SiF2X, in the gas", "The ions of SiHX2, in the gas", "The ions of SiHₙF2, in the gas", "The ions of SiH₃₋ₙFₙ, in the gas", "The ions of SiHFₙ, in the gas"], "method": {"structure": "The lowest form found of the neutral, a doublet, from starts that the learned potential OrbMol-v2 proposed. It was relaxed in ωB97X-D3(BJ), in PySCF.", "cross_section": "The binary-encounter-Bethe (BEB) model of Kim and Rudd (Phys. Rev. A 50, 3954), a formula with no fitted constant, on the binding and kinetic energies of Hartree–Fock orbitals from PySCF 2.15.1. Those are in def2-TZVP. The level with the largest share (96%) of the orbital that ωB97X-D3(BJ)'s ion lacks is moved to ωB97M-V's vertical ionisation energy, as is any that lies above that, and the others keep Hartree–Fock's energies, which are often too deep. The rates depend strongly on those levels, so they're rougher than the peak. It's the total over all the ions that a collision gives, but leaves out excitation followed by autoionisation. Orbitals of like energies are listed together. Atoms beyond Ne have that basis uncontracted, and SBKJC core potentials, after Huo and Kim (Chem. Phys. Lett. 319, 576). Ionisation from those cores is left out.", "on_G₀W₀'s_levels": "The same sum, on ωB97X-D3(BJ)'s orbitals in that basis, with their binding energies from PySCF's G₀W₀ (density-fitted, by analytic continuation), and with no level moved. Each estimates a band of the photoelectron spectrum, without spin–orbit coupling, though beyond about 20 eV a real band often breaks up into satellites. Levels that DFT puts deeper than 40 eV only keep DFT's energies, and are marked so. A level's make-up is Löwdin's, in the free atoms' orbitals. Each spin has levels of its own, which only roughly stand for the ion's multiplets.", "dipole_and_polarisability": "ωB97M-V without its VV10 term, in PySCF, with all electrons in x2c-TZVPPall and diffuse functions. The polarisability is the electronic part alone, from the dipole in small static fields."}, "checks_against_measurements": ["On 13 measured peak cross sections of main-group molecules (etchants, CO2 and halides of Si, Ga, Ge and Sn), BEB on Hartree–Fock's levels is off by a mean of 1.54 Å² (20.6%), and it misses the limits that were set beforehand (20% in values, 50% in their differences, and 85% of those with the right sign). Its mean signed error is -9.8%, and its largest is 3.71 Å². Its differences between related molecules are 38% off, and 10 of the 11 that are clearly not zero have the right sign. On those 13, BEB on G₀W₀'s levels is off by 22.7%, and misses the limits too. On 7 more (alcohols, oxides of nitrogen and C2H2), which are too few to judge, the two are off by 12.5% and 20.6%, or 16.1% and 19.5% with a rough value for SiMe4.", "The rates, and the cross sections away from the peak, aren't checked.", "On 240 measured photoelectron bands up to 20 eV, of 50 small closed-shell molecules with no metal (matched in order), G₀W₀ is off by a mean of 0.24 eV (1.6%) and at most 1.0 eV, which passes the limit of 3% that was set beforehand. On 58 measured first bands of closed shells, many with heavy atoms, G₀W₀ is off by a mean of 0.15 eV (1.3%) and at most 0.5 eV, which passes the limit of 3% that was set beforehand. Radicals' aren't checked.", "On 16 measured polarisabilities (of hydrides, halides, three metallocenes and OsO4), ωB97M-V is off by a mean of 0.31 Å³ (3.6%), which passes the limit of 6% that was set beforehand, as do its trends. It had no case like this one, so this counts as unchecked."], "vertical_ionisation_energy_eV": {"ωB97M-V": 9.51, "PBE0-D3(BJ)": 9.76, "r²SCAN-D4": 9.75, "B2GP-PLYP-D3(BJ)": 9.67, "CCSD(T)": 9.64}, "Hartree–Fock_orbitals_[binding_eV,kinetic_eV,electrons]": [[10.5, 24.0, 1, "moved to the ionisation energy"], [14.8, 30.0, 1], [15.9, 36.1, 1], [17.8, 85.0, 3], [18.4, 80.3, 2], [19.1, 72.8, 3], [19.7, 80.0, 2], [21.5, 66.0, 1], [22.0, 61.3, 1], [43.6, 102.6, 4], [715.8, 1013.4, 4]], "BEB_cross_section_Å²": {"10 eV": 0.0429, "12 eV": 0.224, "15 eV": 0.465, "20 eV": 1.06, "30 eV": 2.59, "50 eV": 4.08, "70 eV": 4.62, "100 eV": 4.77, "200 eV": 4.16, "500 eV": 2.65, "1000 eV": 1.66}, "its_peak": {"eV": 96, "Å²": 4.78}, "BEB_rate_coefficient_for_Maxwellian_electrons_m³_per_s": {"kT = 2 eV": {"value": 9.9e-17, "with_the_methods'_highest_and_lowest_ionisation_energies": [8.4e-17, 9.9e-17]}, "kT = 3 eV": {"value": 7.1e-16, "with_the_methods'_highest_and_lowest_ionisation_energies": [6.4e-16, 7.1e-16]}, "kT = 5 eV": {"value": 4.6e-15, "with_the_methods'_highest_and_lowest_ionisation_energies": [4.3e-15, 4.6e-15]}, "kT = 10 eV": {"value": 2.6e-14, "with_the_methods'_highest_and_lowest_ionisation_energies": [2.5e-14, 2.6e-14]}}, "on_G₀W₀'s_levels": {"G₀W₀_levels_[binding_eV,kinetic_eV,electrons,make-up]": [[9.9, 27.6, 1, "47% Si 3p, 23% Si 3s"], [14.3, 42.5, 1, "41% H 1s, 36% F 2p"], [14.9, 49.0, 1, "45% F 2p, 35% H 1s"], [15.9, 86.3, 3, "98% F 2p"], [16.3, 84.8, 1, "99% F 2p"], [16.7, 75.0, 1, "89% F 2p"], [17.1, 73.8, 1, "88% F 2p"], [17.2, 64.2, 2, "76% F 2p"], [17.9, 81.5, 2, "92% F 2p"], [19.8, 59.1, 2, "64% F 2p, 22% Si 3s"], [37.6, 103.9, 3, "87% F 2s"], [38.1, 100.2, 1, "84% F 2s"], [674.1, 1012.9, 4, "100% F 1s", "DFT's"]], "BEB_cross_section_Å²": {"10 eV": 0.00971, "12 eV": 0.162, "15 eV": 0.39, "20 eV": 1.23, "30 eV": 2.95, "50 eV": 4.59, "70 eV": 5.17, "100 eV": 5.33, "200 eV": 4.63, "500 eV": 2.94, "1000 eV": 1.84}, "its_peak": {"eV": 95, "Å²": 5.34}, "BEB_rate_coefficient_for_Maxwellian_electrons_m³_per_s": {"kT = 2 eV": 7.9e-17, "kT = 3 eV": 6.6e-16, "kT = 5 eV": 4.8e-15, "kT = 10 eV": 2.9e-14}, "agreement": "Its first level, at 9.86 eV, is 4% above ωB97M-V's vertical ionisation energy. Its peak is 12% above that on Hartree–Fock's levels, and its rate at kT = 3 eV is 8% below theirs."}, "in_ωB97M-V": {"dipole_moment_D": 1.44, "mean_polarisability_Å³": 4.31}, "atoms_in_ωB97X-D3(BJ)_Å": "Si 0.000 0.000 0.000; H -0.166 -1.334 -0.644; F -1.453 0.649 0.143; F 0.834 0.920 -1.005", "run_times": ["ωB97X-D3(BJ) relaxations of a neutral species, with its vibrations, and its single points in four functionals and with spin–orbit coupling, and its ions at that structure, its Hartree–Fock orbitals and its dipole in small fields, in PySCF (4 atoms): 72 s on 4 vCPUs (AMD EPYC).", "ωB97X-D3(BJ) single points of a neutral and its cation, with the neutral's Hartree–Fock orbitals and G0W0 levels, in PySCF (4 atoms): 15 s on 4 vCPUs (AMD EPYC)."]}